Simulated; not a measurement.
{"formula": "GdRu2", "space_group": "P6_3/mmc", "property": "optical response and colour of a metal", "method": {"name": "r²SCAN", "program": "dft", "known_error": "In our tests on 21 metals, its reflectance near 633 nm missed the measured one by 4 percentage points in the median, but by 19 to 28 in copper, TiN and AuAl₂, and in an earlier test by 38 in VN."}, "notes": ["The spectrum is that of independent particles, without local fields or spin–orbit coupling. The free electrons' damping isn't calculated, but taken as 0.1 eV. The transitions between bands are smeared by 0.1 eV, and their lifetimes, which would smooth peaks and dips, are left out.", "A reflectance is a flat surface's at normal incidence, and the colour is that of its mirror reflection in daylight. They and ε are means over polarisations. The film is free-standing and has that mean ε, and the sunlight is AM1.5G. The sphere is far smaller than the wavelength, and a value for a range is a mean over photon energy.", "These are the figures of the magnetic order that is given, and can change much with that order. The plasma energy and colour can be far off if the moments are false. r²SCAN misplaces the f levels of Gd, so the transitions from or to them are unreliable.", "The lowest plasmon is taken as the first energy at which ε₁ rises through zero with an ε₂ under 2, or under 5 if that zero is sharp. The strongest peak of energy loss can lie far higher. Over 8 eV ε₁ often grazes zero, so the plasmon can be many eV wide, and another zero could have counted. Its energy hasn't been tested against measurement.", "The remaining notes are on the crystal's structure and ground state.", "r²SCAN can give a metal moments that are too large, or that the real one lacks, and can choose the wrong order."], "caution": "The crystal's structure or ground state is in some doubt; see the notes after the results.", "values": {"unscreened_plasma_energy_of_free_electrons_eV": 4.03, "least_unscreened_plasma_energy_over_polarisations_eV": 3.74, "polarisation_of_plasmon_and_onset": "across c", "lowest_plasmon_eV": 10.45, "interband_onset_eV": null, "reflectance_percent": {"450 nm": 59, "550 nm": 64, "633 nm": 63, "650 nm": 63}, "permittivity_at_633_nm": {"ε1": -3.2, "ε2": 32}, "interband_ε2": {"0.5 eV": 73, "0.75 eV": 62, "1 eV": 56, "1.25 eV": 42, "1.5 eV": 43, "2 eV": 31, "3 eV": 20, "5 eV": 8.7}, "plasmonic_quality_−ε1/ε2_at_633_nm": 0.1, "colour_CIELAB": {"L*": 83, "a*": -1, "b*": 3, "C*": 3}, "sunlight_absorbed_by_an_opaque_piece_percent": 35, "daylight_through_a_10_nm_film_percent": 14, "width_of_hyperbolic_range_eV": 0.0, "absorption_of_a_small_sphere_in_water_um2_per_um3": {"400 to 700 nm": 11, "700 to 1350 nm": 3.3}, "mean_interband_ε2_from_800_to_2500_nm": 54}, "structure": {"cell": {"a": 5.271, "c": 8.928}, "sites": [["Gd", "4f", "1/3", "2/3", 0.0665], ["Ru", "2a", 0, 0, 0], ["Ru", "6h", 0.83, 0.66, 0.25]], "relaxed_in": "r²SCAN", "starting_structure": "a calculated one from the Open Quantum Materials Database"}, "ground_state": {"method": "r²SCAN", "program": "dft", "energy_above_hull_meV_per_atom": 0, "magnetic_order": "ferrimagnetic"}, "notes_on_the_results": {"notes": ["The free electrons' plasma energy is 4.03 eV (4.2 across c and 3.7 along c). The plasmon is given for light polarised across c, where the crystal conducts best. That polarisation's ε₁ first rises through zero at 1.27 eV, but with an ε₂ of 45 that is too damped to count as a plasmon. The lowest zero that is sharp, or has little loss, is the plasmon at 10.45 eV.", "For light polarised across c, the ε₂ of the transitions between bands is already over 1 at 0.3 eV, the lowest energy that is looked at, so no onset is given. A clear window, in which it stays under 1 just above the plasmon, is looked for only where the plasmon lies under 5 eV.", "The absorption of a small sphere of it in water has no strong, clear peak between 0.5 and 5 eV, but rises to 61 μm² per μm³ by 5 eV. The sphere's plasmon needs ε₁ near −3.5 and a small ε₂.", "From 0.48 eV to 0.89 eV, ε₁ is negative for one polarisation and positive for another, and that is the widest of several such stretches. But to count as hyperbolic it has to be larger in size than ε₂ in both, and no such range is 0.05 eV wide. Within that stretch it comes nearest at 0.52 eV, where ε is −31 + 85i across c and 6.6 + 82i along c.", "The remaining notes are on the crystal's structure and ground state.", "Learned potentials relaxed some other structures of this formula and put them higher, and DFT didn't calculate them, so one may still be lower."]}, "run_times": {"this_property": ["r²SCAN single point with independent-particle optics (12 atoms, 600 k-points, 152 empty bands, spin-polarised): 47 min on 16 vCPUs (AMD EPYC)."]}}